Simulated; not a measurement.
{"subject": "γ-InSe with Br on 3.12% of the Se sites (5.3×10²⁰ cm⁻³)", "series": ["Dopants on 3.12% of the Se sites of γ-InSe (5.3×10²⁰ cm⁻³)", "Br on Se in γ-InSe"], "host": {"name": "γ-InSe", "space_group": "R3m", "conventional_vectors_ang": {"a": [4.019, 0.0, 0.0], "b": [-2.01, 3.481, 0.0], "c": [0.0, 0.0, 25.252]}, "about": "Its lattice was relaxed beforehand in our DFT code, with r²SCAN+rVV10. It's the bulk layered crystal, and not a monolayer. Where the cell has several layers, only one holds a dopant.", "conduction_edge_at": "Z", "valence_edge_at": "Z"}, "cell": {"about": "One neutral dopant in a periodic cell with the undoped lattice, so the dopants form an ordered array, all of them substitutional, with no pairs, clusters or compensating defects. It doesn't show whether so much can be dissolved, or how much of it would be active in a real sample. In particular, one neutral dopant can't form a negative DX centre by taking another's electron.", "formula": "In32Se31Br", "nearest_dopants_apart_ang": 12.5, "vectors_ang": [[-8.038, 4.641, 8.417], [-8.038, -4.641, -8.417], [0.0, -9.282, 8.417]]}, "structure": {"method": "r²SCAN+rVV10 in VASP 6.6.1 (our patched build), on a k-mesh of 3×3×3, through Γ, with our own optimiser. PBEsol first relaxed 12 starts with no symmetry in a cell of 64 atoms: the dopant on each of the 2 distinct sites, and on the best one or two, with its neighbours moved out or in, with a bond broken in either of two ways, and shaken. r²SCAN+rVV10 then relaxed the lowest few there, each with the symmetry that it nearly had, and the best once more with no symmetry and a bond stretched. A form with less symmetry is taken only if it's lower by about 0.03 eV. In r²SCAN+rVV10, a dopant whose valence differs from the replaced atom's began with a moment, and unless one is given lost it, or was lower without it. A hybrid's own relaxation, which wasn't run, might trap a carrier that this leaves free.", "site": "Se 3a, beside 3 In (in its layer's upper half, along z)", "point_group": "3m", "keeps_the_site's_symmetry": true, "dopant's_move_ang": 0.1, "bonds_ang": ["In 2.826", "In 2.826", "In 2.826"], "the_replaced_atom's_bonds_ang": ["In 2.645", "In 2.645", "In 2.645"], "atoms_near_the_dopant_ang": ["Br 0.000 0.000 0.000", "In 2.190 1.265 -1.260", "In 0.000 -2.529 -1.260", "In -2.190 1.265 -1.260", "Se 1.998 1.153 3.192", "Se 0.000 -2.307 3.192", "Se -1.998 1.153 3.192", "Se -2.014 -3.474 0.119", "Se 2.002 3.482 0.119", "Se -2.002 3.482 0.119", "Se -4.016 -0.007 0.119", "Se 2.015 -3.474 0.119", "Se 4.016 -0.007 0.119"], "other_forms": [{"energy_over_it_eV": 0.02, "site": "Se 3a, beside 3 In (in its layer's upper half, along z)", "point_group": "m", "keeps_the_site's_symmetry": false, "dopant's_move_ang": 0.21, "bonds_ang": ["In 2.727", "In 2.727", "In 3.420"], "moment_bohr_magnetons": 1.0}], "notes": ["Another site or form lies close, and the other methods might prefer it."]}, "lattice_strain": {"method": "r²SCAN+rVV10 in VASP 6.6.1 (our patched build): the doped cell's stress, less the undoped cell's and corrected for the plane waves' cutoff and the forces left on its atoms, over the host's stiffness. This is the strain that would free the cell, to first order, averaged over the dopant's orientations. It includes the free carriers' own effect. The bands below are at the undoped lattice, and the gap's further change is the undoped host's under this strain, in r²SCAN+rVV10.", "known_error": "Against measured lattices, for 17 dopants in Si, Ge, diamond, GaAs, GaSb and two oxides, the median error in the strain over the dopants' density was 0.25 Å³, or 9%, with every sign right, which passed our check. In those oxides, Nb's in SrTiO₃ was 1% too large, and Sn's in In₂O₃ 37% too small. It has no layered host. ", "by_axis_percent": {"across c": 0.226, "along c": -0.103}, "gap's_further_change_eV": -0.04}, "bands": {"method": "Each method is a self-consistent run in VASP 6.6.1 (our patched build) on the structure above, with a Gaussian smearing of 0.08 eV and no spin–orbit coupling. Our own script unfolds its orbitals by projecting them on the host's Bloch states. A doped cell's band edge is where most of the weight of the host's edge state has gone, so the dopant's own states may lie in the gap beyond it. Where the dopant splits degenerate states, an edge or valley is the mean of those that fold onto one k-point of the cell. Changes are from the same cell with no dopant, and an edge's own shift is against the mean potential at the cores of the host's atoms beyond the dopant's neighbours. A share on an atom is that of the weight within all the atoms' spheres. Carriers count as free where over half of their orbital (or 35%, if that gives a whole number of them) lies on the host's few states nearest the edge, or nearly all on its nearest dozen, and the edge itself holds some. Two filled orbitals that share one such state evenly count as one. The plane waves reach 330 eV, with the PAW files Br_GW, In_d_GW and Se_GW. The undoped host's Fermi surface for that many carriers comes from fine k-meshes of its primitive cell, in the same method, at 0 K, and gives the rigid bands' values. The unfolded band's shift and slope at 4 pairs of k-points then give the values with the dopant, and those with the same carriers in a uniform background in its place. Those points lie away from the array's Bragg planes, on HSE06's surface for the nearest of 0.5, 1, 2 or 3 carriers in the cell. An ordered array also slows an orbital just by mixing in the host's states that it folds nearby, as a random alloy wouldn't. So the slope is divided by that which the same mixture of up to 14 of the nearest would have in the rigid bands. The Fermi level and the edges keep the array's repulsion between those states, except among nearly level ones, whose mean is taken. The optical mass is ne²/ε₀ωp², with ωp unscreened, so a measured plasma edge lies lower by about √ε∞. It has no enhancement by phonons. None of these functionals has the carriers' dynamical screening, which narrows a real doped crystal's gap, and only the hybrid has part of their exchange. The absorption edge is the lowest vertical transition that the carriers don't block, whether or not it's allowed, with no excitons or band tails. The band that holds no carriers is taken to shift as its edge does. The array folds host states near the conduction edge onto each other, and the dopant's self-consistent potential mixes them. The scattering potential is the root-mean-square matrix element between those that first become nearly level, about 0.76 eV from the edge and 0.94 Å⁻¹ apart, times the cell's volume. Where a second band is nearly level at the same wavevector, the mean includes the element with it too, which may be zero by symmetry. In the Born approximation the rate of scattering between them goes as its square. It isn't a mobility, and says nothing of scattering between other states. It's left out where the dopant mixes them strongly with further levels.", "known_error": "The masses missed our check against measured plasma energies: for 10 pairs of host and dopant, HSE06's median error was 32%, and the meta-GGAs' 19 to 34%. In HSE06, Mo in In₂O₃ got no mass, and counts as a miss. P in Ge was within 1%, Sn in In₂O₃ about 10% too light, C in GaAs 45% too heavy, and Nb in SrTiO₃ 65% too light. Two labs' masses for Al in ZnO themselves differ by a factor of 1.8. The rise of the absorption edge, or of the Fermi level over the valence edge, missed our check: for 10 donors in oxides and GaN, HSE06's was always above the measured one, by a median of 0.24 eV, or 82%, and the meta-GGAs' by 0.23 to 0.29 eV. It had the right order in 39 of the 41 pairs of one lab's samples that differ by over 0.05 eV. The gap's narrowing by carriers missed our check: for Si in β-Ga₂O₃ and Zn in GaAs, HSE06 gave only about 12% of that inferred from measurements, and the meta-GGAs about 5%. In our tests on F in ZnO and Al in Si, a cutoff of 620 eV with finer grids moved the meta-GGAs' change of gap, Fermi level and mass by at most 1%. For Al in 54 atoms of Si, a finer k-mesh moved HSE06's by 3%, 1% and under 1%. The array's shape matters. For 147 dopants in two shapes of cell, scaled to one concentration, r²SCAN's change of gap differed by a median of 0.012 eV (28% of it), and for one in ten by over 0.04 eV, or more than its own size. Between two shapes of cell, for 120 donors and acceptors in r²SCAN, the dopant's effect on the Fermi level differed by a median of 0.006 eV (2% of its depth), and for one in ten by over 0.04 eV (9%). Its effect on the mass differed by under 4% of the mass for nine in ten.", "HSE06, a screened hybrid": {"k_mesh": "2×2×2, shifted off Γ", "spin": "It was run without spin.", "outcome": "Each dopant gives 1 free electron to the host's conduction band, or 5.3×10²⁰ cm⁻³.", "undoped_gap_eV": 1.118, "gap_change_eV": -0.029, "conduction_edge": {"shift_eV": -0.088, "weight_kept_percent": 99, "on_the_dopant_percent": 1.3}, "valence_edge": {"shift_eV": -0.06, "weight_kept_percent": 98, "on_the_dopant_percent": 0.7}, "free_electrons": {"with_the_dopant": {"optical_mass_in_electron_masses": 0.336, "unscreened_plasma_energy_eV": 1.48}, "undoped_in_a_uniform_background": {"gap_change_eV": -0.03, "fermi_level_above_the_conduction_edge_eV": 0.82, "absorption_edge's_rise_eV": 0.898, "optical_mass_in_electron_masses": 0.327, "unscreened_plasma_energy_eV": 1.5}, "undoped_with_rigid_bands": {"fermi_level_above_the_conduction_edge_eV": 0.804, "absorption_edge's_rise_eV": 0.912, "optical_mass_in_electron_masses": 0.329, "optical_mass_by_axis": {"across c": 0.335, "along c": 0.319}, "unscreened_plasma_energy_eV": 1.49, "states_at_the_fermi_level_per_eV_cm3": 4.6e+21}}, "band_at_the_fermi_surface": {"slope_over_the_undoped_band's": 0.98, "at_each_pair_of_k_points": [0.97, 0.98, 0.99, 0.97], "with_only_the_seven_nearest_put_down_to_the_array": 0.98, "with_the_array's_own_slowing": 0.98, "weight_kept_percent": 97, "on_the_dopant_percent": 3.1, "mostly_in_its_shell": "p", "on_the_replaced_atom_when_undoped_percent": 1.2}, "scattering_potential_for_electrons_eV_ang3": 80.0, "notes": ["It's given no Fermi level with the dopant, since in such layered cells the sampled k-points often disagree with the cell's own k-mesh. Its mass rests on the same points, and so is uncertain."]}, "r²SCAN, a meta-GGA": {"k_mesh": "4×4×4, shifted off Γ", "spin": "It was run without spin.", "outcome": "Each dopant gives 1 free electron to the host's conduction band, or 5.3×10²⁰ cm⁻³.", "undoped_gap_eV": 0.809, "gap_change_eV": -0.013, "conduction_edge": {"shift_eV": -0.065, "weight_kept_percent": 99, "on_the_dopant_percent": 1.1}, "valence_edge": {"shift_eV": -0.052, "weight_kept_percent": 98, "on_the_dopant_percent": 0.7}, "free_electrons": {"with_the_dopant": {"optical_mass_in_electron_masses": 0.356, "unscreened_plasma_energy_eV": 1.43}, "undoped_in_a_uniform_background": {"gap_change_eV": -0.005, "fermi_level_above_the_conduction_edge_eV": 0.77, "absorption_edge's_rise_eV": 0.872, "optical_mass_in_electron_masses": 0.343, "unscreened_plasma_energy_eV": 1.46}, "undoped_with_rigid_bands": {"fermi_level_above_the_conduction_edge_eV": 0.771, "absorption_edge's_rise_eV": 0.879, "optical_mass_in_electron_masses": 0.344, "optical_mass_by_axis": {"across c": 0.356, "along c": 0.322}, "unscreened_plasma_energy_eV": 1.46, "states_at_the_fermi_level_per_eV_cm3": 4.9e+21}, "rigid_bands'_change_with_spin_orbit_coupling": {"fermi_level's_depth_eV": -0.004, "optical_mass_percent": 1}}, "band_at_the_fermi_surface": {"slope_over_the_undoped_band's": 0.97, "at_each_pair_of_k_points": [0.95, 0.97, 0.98, 0.96], "with_only_the_seven_nearest_put_down_to_the_array": 0.96, "with_the_array's_own_slowing": 0.93, "weight_kept_percent": 96, "on_the_dopant_percent": 3.2, "mostly_in_its_shell": "p", "on_the_replaced_atom_when_undoped_percent": 1.1}, "scattering_potential_for_electrons_eV_ang3": 56.0, "notes": ["It's given no Fermi level with the dopant, since in such layered cells the sampled k-points often disagree with the cell's own k-mesh. Its mass rests on the same points, and so is uncertain."]}, "TASK, a meta-GGA made for band gaps": {"k_mesh": "4×4×4, shifted off Γ", "spin": "It was run without spin.", "outcome": "Each dopant gives 1 free electron to the host's conduction band, or 5.3×10²⁰ cm⁻³.", "undoped_gap_eV": 1.483, "gap_change_eV": -0.03, "conduction_edge": {"shift_eV": -0.086, "weight_kept_percent": 98, "on_the_dopant_percent": 1.4}, "valence_edge": {"shift_eV": -0.056, "weight_kept_percent": 98, "on_the_dopant_percent": 0.6}, "free_electrons": {"with_the_dopant": {"optical_mass_in_electron_masses": 0.415, "unscreened_plasma_energy_eV": 1.33}, "undoped_in_a_uniform_background": {"gap_change_eV": -0.018, "fermi_level_above_the_conduction_edge_eV": 0.687, "absorption_edge's_rise_eV": 0.805, "optical_mass_in_electron_masses": 0.391, "unscreened_plasma_energy_eV": 1.37}, "undoped_with_rigid_bands": {"fermi_level_above_the_conduction_edge_eV": 0.687, "absorption_edge's_rise_eV": 0.823, "optical_mass_in_electron_masses": 0.396, "optical_mass_by_axis": {"across c": 0.401, "along c": 0.388}, "unscreened_plasma_energy_eV": 1.36, "states_at_the_fermi_level_per_eV_cm3": 4.5e+21}}, "band_at_the_fermi_surface": {"slope_over_the_undoped_band's": 0.96, "at_each_pair_of_k_points": [0.98, 0.96, 0.95, 0.95], "with_only_the_seven_nearest_put_down_to_the_array": 0.93, "with_the_array's_own_slowing": 0.9, "weight_kept_percent": 89, "on_the_dopant_percent": 3.5, "mostly_in_its_shell": "p", "on_the_replaced_atom_when_undoped_percent": 1.1}, "scattering_potential_for_electrons_eV_ang3": 37.0, "notes": ["It's given no Fermi level with the dopant, since in such layered cells the sampled k-points often disagree with the cell's own k-mesh. Its mass rests on the same points, and so is uncertain."]}, "LAK, a meta-GGA made for gaps and bonding": {"k_mesh": "4×4×4, shifted off Γ", "spin": "It was run without spin.", "outcome": "Each dopant gives 1 free electron to the host's conduction band, or 5.3×10²⁰ cm⁻³.", "undoped_gap_eV": 1.15, "gap_change_eV": -0.019, "conduction_edge": {"shift_eV": -0.071, "weight_kept_percent": 98, "on_the_dopant_percent": 1.4}, "valence_edge": {"shift_eV": -0.052, "weight_kept_percent": 98, "on_the_dopant_percent": 0.7}, "free_electrons": {"with_the_dopant": {"optical_mass_in_electron_masses": 0.364, "unscreened_plasma_energy_eV": 1.42}, "undoped_in_a_uniform_background": {"gap_change_eV": 0.0, "fermi_level_above_the_conduction_edge_eV": 0.65, "absorption_edge's_rise_eV": 0.744, "optical_mass_in_electron_masses": 0.351, "unscreened_plasma_energy_eV": 1.44}, "undoped_with_rigid_bands": {"fermi_level_above_the_conduction_edge_eV": 0.649, "absorption_edge's_rise_eV": 0.744, "optical_mass_in_electron_masses": 0.352, "optical_mass_by_axis": {"across c": 0.369, "along c": 0.322}, "unscreened_plasma_energy_eV": 1.44, "states_at_the_fermi_level_per_eV_cm3": 5.2e+21}}, "band_at_the_fermi_surface": {"slope_over_the_undoped_band's": 0.97, "at_each_pair_of_k_points": [0.99, 0.98, 0.97, 0.95], "with_only_the_seven_nearest_put_down_to_the_array": 0.97, "with_the_array's_own_slowing": 0.97, "weight_kept_percent": 96, "on_the_dopant_percent": 2.3, "mostly_in_its_shell": "p", "on_the_replaced_atom_when_undoped_percent": 1.2}, "scattering_potential_for_electrons_eV_ang3": 61.0, "notes": ["It's given no Fermi level with the dopant, since in such layered cells the sampled k-points often disagree with the cell's own k-mesh. Its mass rests on the same points, and so is uncertain."]}, "agreement": "The methods agree on the number of free carriers. At the undoped lattice the gap narrows in HSE06, r²SCAN, TASK and LAK. Against the rigid bands', the optical mass changes by no more than 8% in HSE06, r²SCAN, TASK and LAK."}, "run_times": ["PBEsol relaxation of a doped cell in VASP, 12 runs (64 atoms): 298 to 831 s each on 8 vCPUs (AMD EPYC, Intel Xeon).", "r²SCAN+rVV10 relaxation of a doped cell in VASP, 4 runs (64 atoms): 1,222 to 4,228 s each on 32 vCPUs (AMD EPYC, Intel Xeon).", "r²SCAN bands of the doped cell in VASP (64 atoms): 1,618 s on 32 vCPUs (AMD EPYC).", "r²SCAN+rVV10 stress of the doped cell in VASP (64 atoms): 1,495 s on 32 vCPUs (AMD EPYC).", "r²SCAN+rVV10 stress of the undoped cell in VASP (64 atoms): 1,650 s on 32 vCPUs (AMD EPYC).", "r²SCAN bands of the undoped cell in VASP (64 atoms): 1,697 s on 32 vCPUs (Intel Xeon).", "r²SCAN bands of the undoped cell with carriers in a uniform background in VASP (64 atoms): 1,318 s on 32 vCPUs (AMD EPYC).", "TASK bands of the doped cell in VASP (64 atoms): 1,556 s on 32 vCPUs (AMD EPYC).", "TASK bands of the undoped cell in VASP (64 atoms): 1,216 s on 32 vCPUs (Intel Xeon).", "TASK bands of the undoped cell with carriers in a uniform background in VASP (64 atoms): 1,594 s on 32 vCPUs (AMD EPYC).", "LAK bands of the doped cell in VASP (64 atoms): 1,497 s on 32 vCPUs (Intel Xeon).", "LAK bands of the undoped cell in VASP (64 atoms): 1,648 s on 32 vCPUs (AMD EPYC).", "LAK bands of the undoped cell with carriers in a uniform background in VASP (64 atoms): 1,349 s on 32 vCPUs (AMD EPYC).", "HSE06 bands of the doped cell in VASP (64 atoms): 9,370 s on 32 vCPUs (Intel Xeon).", "HSE06 bands of the undoped cell in VASP (64 atoms): 9,589 s on 32 vCPUs (AMD EPYC).", "HSE06 bands of the undoped cell with carriers in a uniform background in VASP (64 atoms): 13,246 s on 32 vCPUs (Intel Xeon)."]}